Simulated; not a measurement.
{"film": "amorphous In–Ga–Zn oxide (In:Ga:Zn = 2:1:2)", "defect": "an oxygen vacancy", "method": "Plane-wave PAW DFT in VASP 6.6.1, with the potentials In_d, Ga_d_GW, Zn, O and H, at 450 eV, in a periodic amorphous cell of about 72 metal atoms, made self-consistent at the one k-point (¼, ¼, ¼). Each run begins with a rough one in PBEsol, which in a charged cell gives a BRMIX warning, as it starts from neutral atoms. Every run is a single point at a structure that r²SCAN relaxed in our DFT code, in a cell that a learned potential had quenched. A defect's structure is a minimum from a search about one site. It needn't be the lowest there, nor its charge the stable one. The cell has one defect for about 100 O, and a uniform background cancels any charge. Its O are matched to the perfect film's by the least movement, which also names any vacant site, and a distance from the defect is from the nearest of that site and its H. r²SCAN and LAK are meta-GGAs, and HSE06 is a screened hybrid. A shift is a core electron's binding energy, as XPS sees it, less its element's mean in the perfect cell. An initial-state shift has no hole, and is that of the depth of r²SCAN's 1s level, for the metals too. A shift with the hole comes from the cost in total energy of taking an electron from one atom's O 1s, In 3d, Ga 2p or Zn 2p shell and out of the cell, while the valence electrons relax, without spin, and the atoms and the other core electrons are held. That cost less the 1s level's depth is set against its mean over eight O, or two atoms of that metal, drawn at random from the perfect cell, and the difference is added to the initial-state shift. A defect's cell is aligned with the perfect one on the levels of the half of the atoms that lie furthest from the defect. The atoms described are any hydroxyl's O, the nearest metal to any H on metal and, where electrons are trapped, the nearby metal or pair of metals whose spheres gain most s electrons in r²SCAN. Beside an H, those must also match the metals that hold the electrons in our DFT code. If that leaves no O or no metal, the most changed one is added, which is that within 4 Å whose 1s level the defect moves most, up or down. In, Ga and Zn count as bonded to O within 2.65, 2.35 and 2.5 Å, and to H within 2.45, 2.2 and 2.25, and H to O within 1.3.", "film's_making": "The film is modelled by 7 cubic, periodic and stoichiometric cells of 161 atoms, with no surface and no hydrogen of their own. A learned potential cooled each from a melt, at 10 K/ps from 1,900 to 700 K, at no pressure. 1 more of this film's cells was dropped for beginning to crystallise. r²SCAN relaxed the cells to zero pressure, though a cube keeps a shear stress of about 1 GPa, and aged them: it put a vacancy (neutral, and +2) or a proton at each O, or a hydride beside each metal atom, relaxed, undid that and relaxed again, and kept any form that was over 0.04 eV lower with no O–O or metal–metal bond. A wider search can still find lower ones. A sputtered or ALD film isn't made so, and its structure may differ.", "known_errors": "An initial-state shift can have the wrong sign beside a defect: in our first 450 or so defects, r²SCAN's hole added 0.4 to 1.0 eV at a hydroxyl, and took 0.3 to 1.0 eV from a metal with trapped electrons, 0.2 ± 0.1 from a hydride's metal and 0.1 ± 0.2 from an O beside a vacancy. Beside a charged defect that was alone, with no free carriers, the shifts would be roughly 0.2 eV higher for each positive charge and lower for each negative one, which can be 100% of them, and that isn't added. The few drawn atoms leave the zero of the shifts with a hole unsure by about 0.04 eV, or 8% of a shift of 0.5 eV. In five defects' cells, a cutoff of 600 eV or four k-points moved r²SCAN's shifts by at most 0.01 eV, or 2% of their mean size. Between gases, such shifts were within about 5% of those of PySCF with all electrons, though each metal had only two or three gases. No larger cell was tried, and no second code has repeated a film.", "lab_check": "Against hydroxyls' measured O 1s shifts in eight crystalline hydroxides and oxyhydroxides, r²SCAN's were 14% (0.16 eV) off on average, mostly too small, which passes our bar of 25%. LAK's and HSE06's were 12% off. In amorphous InGaZnO₄, ZnGa₂O₄ and ZnAl₂O₄, seven separations of O 1s from a metal's line, less the same in that metal's own oxide, were 92% (0.23 eV) off in r²SCAN, which misses that bar, though the sources themselves scatter by 0.1 to 0.3 eV. The shifts of metal–metal bonds in GaSe and InSe had the right sign and were 33% too small, but are too few for a test. No shift at a vacancy or a hydride was checked.", "series": "XPS shifts: oxygen vacancies in amorphous In–Ga–Zn oxide (In:Ga:Zn = 2:1:2)", "cell": {"name": "cell 4, site 157", "atoms_with_no_defect": "In28 Ga14 Zn28 O91", "side_Å": 12.72, "film's_density_g/cm³": 6.03}, "charge": "+2", "metals_about_the_vacant_site_in_the_perfect_film": "In2GaZn", "atoms_within_4_Å_of_the_defect_or_described_below,_by_their_numbers_in_this_cell,_xyz_in_Å": "the vacant site: 0.00 0.00 0.00; O 134: -0.92 -0.49 1.09; Zn 50: 0.21 -1.91 -0.08; Ga 35: -1.74 0.89 0.14; O 92: 1.99 0.42 -1.07; O 94: -0.64 -1.03 -2.02; In 10: 2.02 0.28 1.20; O 75: 1.00 2.07 0.71; In 1: 0.39 1.16 -2.30; O 125: -1.33 1.84 -1.41; O 82: 1.72 -1.84 1.39; O 72: 1.83 -2.26 -1.44; O 106: -3.19 -0.06 -0.55; Ga 29: -1.52 -0.55 2.87; O 102: -2.06 2.16 1.47; Zn 46: 2.37 2.52 -0.67; O 145: 1.53 0.24 3.23; Ga 38: 3.29 -0.98 -1.28; O 119: -0.23 -3.84 0.13; In 14: -2.64 -1.55 -2.33; In 20: 0.86 -1.86 -3.27; Ga 32: 1.04 -2.15 3.07", "about_this_form": ["A wider search in r²SCAN has since found a lower form at this site and charge."], "atoms": [{"line": "O 1s of atom 134", "is": "the most changed O within 4 Å", "neighbours_(and_how_many_O_each_metal_has)": "Ga at 1.87 Å (4 O), Ga at 1.88 Å (4 O), Zn at 2.16 Å (5 O)", "from_the_defect_Å": 1.51, "in_the_perfect_film": "Ga at 1.78 Å (4 O), Ga at 1.91 Å (5 O), In at 2.15 Å (6 O)", "moved_from_there_Å": 1.46, "initial-state_shift_in_r²SCAN_eV": 0.56, "of_which_the_change_from_the_perfect_film_eV": 1.05, "shift_with_the_hole_eV": {"r²SCAN": 0.68, "LAK": 0.74, "HSE06": 0.7}}, {"line": "Ga 2p of atom 29", "is": "the most changed metal within 4 Å", "neighbours": "O at 1.84, 1.85, 1.88 and 1.90 Å; nearest metal Zn at 2.89 Å", "from_the_defect_Å": 3.3, "in_the_perfect_film": "O at 1.78, 1.84, 1.85 and 1.86 Å; nearest metal Zn at 2.81 Å", "moved_from_there_Å": 0.43, "initial-state_shift_in_r²SCAN_eV": 0.39, "of_which_the_change_from_the_perfect_film_eV": 0.65, "shift_with_the_hole_eV": {"r²SCAN": 0.36, "LAK": 0.38, "HSE06": 0.39}}], "other_atoms_within_4_Å": {"columns": "the atom (and its neighbours), its distance from the defect in Å, its initial-state shift in r²SCAN, and the change in that from the perfect film, in eV", "rows": ["Zn 50 (5 O, was 4 O) 1.92 0.25 0.02", "Ga 35 (4 O, was 5 O) 1.97 0.17 0.51", "O 92 (In2GaZn) 2.30 -0.04 -0.12", "O 94 (In3Zn, was In3) 2.36 0.35 0.71", "In 10 (5 O, was 6 O) 2.37 0.32 0.34", "O 75 (In2Zn) 2.40 -0.36 0.02", "In 1 (5 O, was 6 O) 2.61 0.23 0.11", "O 125 (In2Ga) 2.67 0.21 0.67", "O 82 (InGaZn2) 2.87 0.24 0.00", "O 72 (In2GaZn) 3.24 -0.13 -0.28", "O 106 (In2Ga2) 3.24 0.12 0.61", "O 102 (InGa2, was In2Ga2) 3.32 0.00 -0.11", "Zn 46 (4 O) 3.52 0.02 0.29", "O 145 (In3, was In3Ga) 3.58 0.03 -0.04", "Ga 38 (5 O, was 4 O) 3.66 0.09 -0.16", "O 119 (In2Zn2) 3.85 -0.09 -0.01", "In 14 (5 O) 3.85 0.14 0.46", "In 20 (5 O) 3.86 0.28 0.12", "Ga 32 (4 O, was 5 O) 3.89 0.21 -0.06"]}, "initial-state_shifts_in_r²SCAN_of_the_cell's_90_O": {"mean_change_from_the_perfect_film_of_the_11_within_4_Å_eV": 0.23, "greatest_eV": {"here": 1.0, "at_the_same_sites_in_the_perfect_film": 0.84}, "number_over_+0.8_eV": {"here": 2, "at_the_same_sites_in_the_perfect_film": 3}}, "rough_addition_to_the_shifts_beside_the_defect_if_it_were_alone,_with_no_background_or_free_carriers,_as_a_point_charge_in_the_film's_calculated_static_permittivity_eV": 0.4, "mean_seconds_for_one_hole_on_16_vCPUs,_with_the_last_two_starting_from_r²SCAN's_orbitals": {"the start in PBEsol": 214, "r²SCAN": 320, "LAK": 402, "HSE06": 2250}, "run_times": ["r²SCAN ground state, with core levels and field gradients, in VASP, 2 runs (160 to 161 atoms): 479 to 863 s each on 16 vCPUs (AMD EPYC, Intel Xeon).", "single points with a core hole in r²SCAN, then LAK, then HSE06, in VASP, 2 runs (160 atoms): 2,984 to 3,392 s each on 16 vCPUs (AMD EPYC, Intel Xeon).", "LAK ground state, with core levels and field gradients, in VASP (160 atoms): 1,004 s on 16 vCPUs (AMD EPYC).", "HSE06 ground state, with core levels and field gradients, in VASP (160 atoms): 2,085 s on 16 vCPUs (AMD EPYC)."]}